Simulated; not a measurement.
{"formula": "LiTl3Mn2Cl9", "space_group": "P-3m1", "property": "band gap", "method": {"name": "HSE06, without phonons or spin–orbit coupling", "program": "dft", "known_error": "In our tests HSE06 and r²SCAN disagreed on which magnets are half-metals, as on Co₂MnSi and Co₂FeSi, and we have no test of one spin's gap against measurement."}, "notes": ["HSE06 exaggerates a metal's splitting of the spins, and can make a half-metal of one that really has no such gap, or no moments.", "The calculation keeps the crystal's symmetry, so it could miss a gap that needs orbitals or charges to order, or atoms to pair.", "The remaining notes are on the crystal's structure and ground state.", "r²SCAN+U can choose the wrong magnetic order, or give one to a crystal that really has none."], "caution": "The crystal's structure or ground state is in some doubt; see the notes after the results.", "structure": {"cell": {"a": 7.001, "c": 8.614}, "sites": [["Li", "1a", 0, 0, 0], ["Tl", "1b", 0, 0, 0.5], ["Tl", "2d", "1/3", "2/3", 0.1468], ["Mn", "2d", "1/3", "2/3", 0.6714], ["Cl", "3f", 0.5, 0, 0.5], ["Cl", "6i", 0.1685, 0.8315, 0.8272]], "relaxed_in": "r²SCAN+U (U = 1.7 eV on Mn)", "starting_structure": "a calculated one from the Alexandria database"}, "values": {"band_gap_eV": 0.0, "gap_of_one_spin_eV": 5.01, "sizes_of_the_largest_moments_within_atomic_spheres_μB": {"Mn": 4.2}}, "ground_state": {"method": "r²SCAN+U", "program": "dft", "energy_above_hull_meV_per_atom": 35, "band_gap_eV": 0.0, "band_gap_with_spin_orbit_eV": 0.0, "magnetic_order": "ferromagnetic"}, "notes_on_the_results": {"notes": ["It is a half-metal in HSE06: the minority spin has a gap of 5.01 eV, with the Fermi level about 1.0 eV above the gap's lower edge.", "In r²SCAN+U it is a half-metal too.", "The remaining notes are on the crystal's structure and ground state.", "The ground state's Fermi level lies about 0.3 eV below a gap of about 3.1 eV, with 1 hole between them for every 15 atoms.", "The crystal comes out as a metal with its U, which suits insulators: a U favours moments, and an order of charges or orbitals that would open a gap can be missed."]}, "run_times": {"this_property": ["HSE06 single point with band energies (15 atoms, 4×4×4 k-mesh, bands at 3 k-points, spin-polarised): 87 s on 16 vCPUs (Intel Xeon).", "HSE06 single point with band energies (15 atoms, 4×4×4 k-mesh, bands at 3 k-points, spin-polarised): 67 s on 32 vCPUs (Intel Xeon).", "PBEsol+U single point, 2 runs (15 atoms, 9 k-points, spin-polarised): 6 s each on 4 vCPUs (Intel Xeon).", "PBEsol+U search for the lowest filling of the orbitals (15 atoms, 9 k-points, spin-polarised, light settings): 7 s on 4 vCPUs (Intel Xeon).", "Together these used 60 vCPU-minutes."]}}